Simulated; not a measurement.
{"step": "SiH4* + F* → SiH3* + HF*", "covered_by": "F*, 25 in the cell, or 16.3 a nm²", "face": "NbSi₂(10-12)", "about": "Part of a network of reactions for the thermal atomic layer deposition of NbSi2 on itself. The slab was cut from the crystal at rev-vdW-DF2's lattice (a = 4.810, c = 6.607 Å), and is 7.6 Å thick, with its lowest 52% of atoms held and Si outermost. In rev-vdW-DF2 it had the lowest surface energy, by only 1 to 3%, of 24 endings of 6 low-index faces that aren't polar, each in its smallest cell, at chemical potentials midway between those of the film's equilibria with its two neighbouring solids. In rev-vdW-DF2's tests of this slab with Cl, CO and an adatom, a finer k-mesh than the energies' moved an energy of adsorption by up to 0.006 eV (0.5%), a wider cell (where the site was the same) by 0.01 eV (1.0%), and more held layers by 0.03 eV (2.5%), where the percentages are of those energies' mean size.", "method": "Plane-wave PAW DFT in our DFT code. rev-vdW-DF2 made the structures and vibrations, from starts that learned potentials proposed, and r²SCAN+rVV10, optB88-vdW and RPBE are single points on those structures. optB88-vdW is close kin to rev-vdW-DF2, so their agreement shows little. RPBE has no dispersion, so it binds large fragments too weakly, to the slab and to each other. A star marks what is adsorbed. Energies are electronic, with no zero-point energy unless they say so. PET-MAD ran with D3 dispersion. The slab is Nb27Si60, with its lowest 45 atoms held, in a cell of 1.53 nm² by 27.5 Å, with a dipole correction. Its k-mesh is 2×2 shifted for structures and 3×3 shifted for energies, which are extrapolated from a Gaussian smearing of 0.2 eV. Each energy had a search for lower electronic states. rev-vdW-DF2's also tested for a magnet, and the other methods have spin only where it found one. In a bond or a structure the slab's atoms are marked (s) and the layer's (l), and z is from the slab's highest atom under the layer alone. Atoms count as bonded within 1.22 times the sum of their covalent radii plus 0.1 Å, and hollows of different stacking aren't told apart. Wavenumbers are with the slab held still, so by the reduced mass the stretch of a bond to one of its atoms is too low, by up to about half where that atom is much the lighter. The layer is held still too, so the stretch of a heavy atom's bond to one of its light atoms can be several times too low. The layer's copies are spectators, and whatever the equation names is added to them. Every structure has that same count, which stay whole on the slab but are arranged anew, and its energy is taken against the layer alone, as its own search arranged it, which needn't be the lowest way. What is added can squeeze the spectators into the rest of a small cell, which can cost more than on a wide face at this coverage. Only a metal atom that is added, bare or in a complex, may bond to spectators, and not if one of its ligands is their like. Any other bond to one counts as another species, and so as another step. Whether such a layer would form, or last at a process's temperature, isn't tested here. Each reactant and product is at its lowest found, in a cell of its own with the whole layer. But SiH4* was sought by landing the free molecule, so a lower form may lie behind a barrier. A path may pass through such a form, and the values still count from the given one.", "the_layer_alone_in_rev-vdW-DF2": {"copies_by_their_bonds": {"F to 1 Si": 13, "F to 1 Nb and 1 Si": 10, "F to 2 Nb and 1 Si": 2}, "copies_under_a_slab_atom": 3, "it_rebuilds_the_face": "It moves atoms of the slab by up to about 1.6 Å."}, "search": "The learned potential PET-MAD began 18 scans and 40 guesses with the bonds half made, tried tops in 80 further arrangements of the spectators, and refined the lowest. DFT tried 1 of its lowest paths, and a lower one may exist. Moves between sites, of the spectators too, are taken to be faster than the step.", "known_errors": ["Against 15 barriers of small molecules on Ru, Rh, Ir and NiAl, derived from measurements (three are those of functionals that match molecular beams, one of them RPBE), the mean absolute error was 0.41 eV (46% of the mean size) in rev-vdW-DF2, 0.50 (55%) in r²SCAN+rVV10, 0.35 (39%) in optB88-vdW and 0.16 (18%) in RPBE. On average rev-vdW-DF2 put the 7 from the gas 0.56 eV (77%) too low, the 5 splittings on the surface 0.29 eV (31%) too low and the 3 recombinations 0.28 eV (22%) too high. In rev-vdW-DF2, 29 differences between them of over 0.2 eV (0.87 on average) were 58% off, and 86% had the right sign. So rev-vdW-DF2 missed our pass mark (0.2 eV and 25%, with differences under 50% off and 85% right in sign). RPBE met it. Trends between faces are barely tested. No measured case had a halogen, a precursor or a large ligand, or was on Mo or a silicide.", "That check is of clean faces. Among spectators only two values were checked, water's binding among O on Ru and CO's barrier to burning among O on Rh (with 0.44 of a layer, against the measured 0.5), and the mean absolute error was 0.18 eV (20% of the mean size) in rev-vdW-DF2, 0.33 (37%) in r²SCAN+rVV10, 0.18 (21%) in optB88-vdW and 0.27 (30%) in RPBE. These are too few for a pass.", "A lower arrangement may exist. A fragment that is no step's reactant has seldom had such a start.", "Of 161 random states and tops on covered faces, a search twice as long from another seed found one lower by over 0.1 eV for 29 (18%), by 1.12 eV at most, and only a higher one for 25. It found one for 1 of the 2 that had none.", "In 14 random cases with no spin in the narrower cells, VASP's r²SCAN+rVV10 gave the saddles' heights over their two ends within 0.008 eV of this program's on average (1.0% of their mean size), and 0.04 eV at worst."], "outcome": "On the lowest proposed path DFT couldn't converge this step's saddle, so the barrier is only an estimate, which may be too high or too low. The top is no stationary point: DFT relaxed it with its reacting coordinates held where PET-MAD's path was highest, and with springs on any other bond within the adsorbate that was about to part. ", "top_above_the_reactants_eV": {"clean": {"rev-vdW-DF2": 1.56, "r²SCAN+rVV10": 1.75, "optB88-vdW": 1.65, "RPBE": 1.48}}, "top_above_the_products_eV": {"clean": {"rev-vdW-DF2": 0.57, "r²SCAN+rVV10": 0.65, "optB88-vdW": 0.71, "RPBE": 0.77}}, "reaction_energy_eV": {"covered": {"r²SCAN+rVV10": 1.79, "optB88-vdW": 1.66, "RPBE": 1.74, "signs": "agree"}, "clean": {"rev-vdW-DF2": 0.99, "r²SCAN+rVV10": 1.1, "optB88-vdW": 0.94, "RPBE": 0.71}}, "in_rev-vdW-DF2": {"apart": {"SiH4*": "it lies clear of the slab", "F*": "F to 1 Si", "HF*": "it lies clear of the slab", "SiH3*": "Si to 1 Si"}, "at_the_top": {"bonds_to_the_slab_Å": "none, and the nearest contact is 2.31 Å", "own_bonds_Å": {"Si1–H2": 1.49, "Si1–H3": 1.48, "Si1–H5": 1.48, "H4–F6": 1.07}, "bader_charge_e": 0.03, "bader_charges_e": {"Si1": 2.09, "H2": -0.62, "H3": -0.61, "H4": 0.47, "H5": -0.62, "F6": -0.68}, "work_function_eV": {"the_layer_alone": 6.32, "with_it": 5.81}, "moment_of_the_cell_μB": 0.97, "wavenumbers_cm-1": "58i 50i 37 49 119 158 248 252 278 721 796 815 901 903 1609 2169 2216 2222", "to_the_nearest_spectators_Å": ["F6–F(l) 2.53", "F6–F(l) 2.64", "F6–F(l) 2.73"], "structure_Å": "Si1 0.00 0.00 3.10; H2 1.05 0.58 3.97; H3 -0.28 -1.43 3.38; H4 0.91 -0.06 1.29; H5 -1.21 0.85 2.96; F6 1.50 -0.30 0.43; F(l) 3.57 -1.21 -0.69; F(l) -0.98 0.48 -0.06; F(l) 3.48 1.36 -0.45"}}, "notes": ["SiH4* is bound differently on the clean face (Si to 2 Nb and 1 Si; H to 1 Nb (×2)), so the two faces' values are of unlike states.", "The two faces' tops are bound in unlike ways, so their difference includes a change of path."], "doubts": ["Some of these results are doubtful; see the notes after them."], "notes_on_the_results": {"doubts": ["SiH4*, with the layer, moves an atom of the slab by about 1.56 Å, so it doesn't simply lie on the face as that was cut.", "On PET-MAD 22 of 112 starts of SiH4* broke up, so it may split where it reaches the slab, as most of those starts put it in a ready hole in the layer. Its state is only the lowest that stayed whole.", "In rev-vdW-DF2 1 of 2 starts of SiH4* on the clean face didn't stay as they were. The lowest of those became SiH3* + H*, 0.02 eV below the given state, which may be short-lived.", "F*, with the layer, moves an atom of the slab by about 2.01 Å, so it doesn't simply lie on the face as that was cut.", "HF*, with the layer, moves an atom of the slab by about 1.56 Å, so it doesn't simply lie on the face as that was cut.", "SiH3*, with the layer, moves an atom of the slab by about 1.47 Å, so it doesn't simply lie on the face as that was cut.", "The top, with the layer, moves an atom of the slab by about 1.62 Å, so it doesn't simply lie on the face as that was cut."]}, "run_times": ["a search for a fragment's layers with the learned potential PET-MAD (123 atoms): 4,929 s on 16 vCPUs (AMD EPYC).", "anneals by molecular dynamics, and relaxations with a learned potential, and not DFT (112 atoms): 161 s on one shared H100.", "relaxations with a learned potential, and not DFT (112 atoms): 2 s on one shared H100.", "rev-vdW-DF2 relaxation of a slab in our DFT code, 5 runs (112 atoms): 68 to 148 s each on 16 vCPUs (AMD EPYC, Intel Xeon).", "rev-vdW-DF2 single point on a slab in our DFT code, with a search for lower electronic states, 4 runs (112 to 118 atoms): 45 to 1,602 s each on 16 vCPUs (AMD EPYC, Intel Xeon).", "a search for a fragment's poses with the learned potential PET-MAD (92 atoms): 183 s on 16 vCPUs (AMD EPYC).", "a search for a step's saddles with the learned potential PET-MAD, 2 runs (93 to 118 atoms): 2,067 to 3,912 s each on 16 vCPUs (AMD EPYC).", "a search for a fragment's poses among spectators with the learned potential PET-MAD (117 atoms): 1,260 s on 16 vCPUs (AMD EPYC).", "rev-vdW-DF2 search for a saddle and its ends in our DFT code, with the learned potential PET-MAD choosing the steps, 2 runs (118 atoms): 1,597 to 4,131 s each on 16 vCPUs (AMD EPYC, Intel Xeon).", "r²SCAN+rVV10 single point on a slab in our DFT code, with a search for lower electronic states (112 atoms): 152 s on 16 vCPUs (AMD EPYC).", "optB88-vdW single point on a slab in our DFT code, with a search for lower electronic states (112 atoms): 56 s on 16 vCPUs (AMD EPYC).", "RPBE single point on a slab in our DFT code, with a search for lower electronic states (112 atoms): 42 s on 16 vCPUs (AMD EPYC).", "r²SCAN+rVV10 single point on a slab in our DFT code, with a search for lower electronic states, 2 runs (118 atoms): 194 to 289 s each on 32 vCPUs (AMD EPYC).", "optB88-vdW single point on a slab in our DFT code, with a search for lower electronic states, 2 runs (118 atoms): 181 to 231 s each on 32 vCPUs (AMD EPYC).", "RPBE single point on a slab in our DFT code, with a search for lower electronic states, 2 runs (118 atoms): 121 to 261 s each on 32 vCPUs (AMD EPYC, Intel Xeon).", "rev-vdW-DF2 force constants of an adsorbate by finite differences in our DFT code, 2 runs (118 atoms): 651 to 1,016 s each on 16 vCPUs (AMD EPYC).", "rev-vdW-DF2 single point on a slab in our DFT code, with a search for lower electronic states (118 atoms): 611 s on 32 vCPUs (Intel Xeon)."]}